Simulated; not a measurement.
{"formula": "Sc4Rh2CuIn", "space_group": "R-3m", "property": "Bader charges", "method": {"name": "r²SCAN, with Bader's analysis of the density", "program": "our DFT code", "known_error": "In our tests on over 100 crystals, our DFT code's and VASP's mean charges of an element differed by 0.01 e in the median, and by about 0.3 e at most, in perchlorates, where our DFT code's match a calculation with all the electrons."}, "notes": ["A Bader charge is not an oxidation state: in a salt it's usually smaller, and in an alloy it also counts how the atoms share the space.", "Our own script averages the atoms' charges, and gives any maximum of the density on a bond between two like atoms of a non-metal or metalloid to those atoms.", "Electrons between the atoms, as in an electride, count as an atom's unless the density has a maximum there."], "values": {"mean_charges_e": {"Sc": 1.53, "Rh": -1.98, "Cu": -1.15, "In": -1.01}, "mean_basin_volumes_Å3": {"Sc": 11.1, "Rh": 27.3, "Cu": 20.1, "In": 25.4}}, "structure": {"cell": {"a": 4.669, "c": 22.964}, "sites": [["Sc", "6c", 0, 0, 0.118], ["Sc", "6c", 0, 0, 0.3695], ["Rh", "6c", 0, 0, 0.249], ["Cu", "3a", 0, 0, 0], ["In", "3b", 0, 0, 0.5]], "relaxed_in": "r²SCAN", "starting_structure": "a calculated one from the Alexandria database"}, "ground_state": {"method": "r²SCAN", "program": "our DFT code", "energy_above_hull_meV_per_atom": 85, "magnetic_order": "none"}, "run_times": {"this_property": ["Our DFT code, r²SCAN single point with Bader charges (8 atoms, 784 k-points): 21 s on 4 vCPUs (AMD EPYC)."]}}